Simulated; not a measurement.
{"formula": "Ag2MgGeTe4", "space_group": "I-42m", "property": "Seebeck coefficient against doping and temperature", "of": {"carriers": "holes"}, "method": {"name": "Boltzmann equation at a constant relaxation time, on HSE06's bands with spin–orbit coupling, as our own script fitted them to its levels and r²SCAN's", "program": "The DFT code and BoltzTraP2 26.3.1", "known_error": "In our tests on 16 doped crystals with gaps under 1 eV in r²SCAN, it missed 66 measured coefficients by 20 μV/K in the median, and nine in ten by under 70."}, "notes": ["BoltzTraP2 interpolated the bands from 143 k-points that symmetry leaves distinct, and misses further points near the edges by about 1 meV.", "The undoped values hang on the gap, and the coefficient above all on the assumption that electrons and holes have the same relaxation time. At 300 and 600 K they hold only for a perfect crystal, since a real one's defects can outnumber so few carriers. At 300 K the coefficient can be tens of μV/K off, since the sums count no state over 18 kT from the Fermi level.", "Each mass is that of one parabolic band with as many holes and the same conductivity or Seebeck coefficient. Those are of the holes alone, and count the undoped crystal's own among them.", "The values without an axis are for grains of all orientations side by side.", "While one sign of carrier conducts, the coefficient depends on how the relaxation time changes with energy, and not on its length. The second set of values has scattering in proportion to the density of states, which in doped crystals missed measurements by more, nearly always falling short, and sometimes had the wrong sign.", "Doping only moves the Fermi level in the static crystal's bands, which is crude at 10²¹ per cm³. Phonon drag and polarons are left out, and whether the crystal can be so doped or so heated isn't calculated.", "The remaining notes are on the crystal's structure and ground state.", "The ground state's two gaps alone don't show whether spin–orbit coupling has inverted the bands.", "r²SCAN+rVV10 puts Cu's and Ag's filled d levels too high, so such a compound's gap is typically 0.6 to 1.1 eV too narrow, and can close.", "With spin–orbit coupling a gap in r²SCAN+rVV10 is usually too narrow, unless the bands are inverted, so it needn't be nearer the real one than the gap without."], "caution": "Some of these results are doubtful; see the notes after them.", "structure": {"cell": {"a": 6.314, "c": 12.623}, "sites": [["Ag", "4d", 0, 0.5, 0.25], ["Mg", "2a", 0, 0, 0], ["Ge", "2b", 0, 0, 0.5], ["Te", "8i", 0.2353, 0.2353, 0.3769]], "relaxed_in": "r²SCAN+rVV10", "starting_structure": "a calculated one, made by putting other elements into a structure from the Materials Project or the Crystallography Open Database and relaxing it with the learned potential PET-OMat"}, "values": {"net_doping_per_cm3": [1e+18, 1e+19, 1e+20, 1e+21], "seebeck_coefficient_microvolt_per_K": {"300 K": [384, 216, 102, 37], "600 K": [530, 344, 178, 74], "900 K": [176, 407, 237, 106]}, "seebeck_coefficient_with_scattering_by_density_of_states_microvolt_per_K": {"300 K": [268, 102, 51, 2], "600 K": [387, 224, 95, 9], "900 K": [-163, 258, 138, 24]}, "seebeck_coefficient_by_axis_microvolt_per_K": {"a": {"300 K": [372, 207, 102, 38], "600 K": [526, 340, 178, 79], "900 K": [144, 406, 240, 113]}, "c": {"300 K": [416, 237, 103, 33], "600 K": [541, 351, 177, 64], "900 K": [254, 408, 232, 90]}}, "conductivity_over_relaxation_time_1e18_per_ohm_m_s": {"300 K": [0.062, 0.55, 4.7, 39], "600 K": [0.05, 0.49, 4.5, 38], "900 K": [0.1, 0.45, 4.3, 36]}, "conductivity_over_relaxation_time_by_axis_1e18_per_ohm_m_s": {"a": {"300 K": [0.068, 0.58, 4.7, 40], "600 K": [0.051, 0.5, 4.6, 39], "900 K": [0.11, 0.46, 4.4, 38]}, "c": {"300 K": [0.049, 0.48, 4.7, 37], "600 K": [0.046, 0.46, 4.4, 35], "900 K": [0.088, 0.43, 4.1, 32]}}, "undoped_seebeck_coefficient_microvolt_per_K": {"300 K": -572, "600 K": -238, "900 K": -100}, "undoped_seebeck_coefficient_with_scattering_by_density_of_states_microvolt_per_K": {"300 K": -931, "600 K": -461, "900 K": -279}, "undoped_seebeck_coefficient_by_axis_microvolt_per_K": {"a": {"300 K": -536, "600 K": -258, "900 K": -137}, "c": {"300 K": -654, "600 K": -192, "900 K": -2}}, "undoped_conductivity_over_relaxation_time_1e18_per_ohm_m_s": {"300 K": 5.6e-06, "600 K": 0.0065, "900 K": 0.098}, "undoped_conductivity_over_relaxation_time_by_axis_1e18_per_ohm_m_s": {"a": {"300 K": 5.9e-06, "600 K": 0.0069, "900 K": 0.11}, "c": {"300 K": 5.1e-06, "600 K": 0.0057, "900 K": 0.08}}, "undoped_carriers_of_each_sign_per_cm3": {"300 K": 21000000000000.0, "600 K": 4e+16, "900 K": 8.5e+17}, "fermi_level_below_the_valence_band_top_eV": {"300 K": [-0.04, 0.02, 0.13, 0.41], "600 K": [-0.17, -0.04, 0.11, 0.39], "900 K": [-0.29, -0.14, 0.06, 0.36]}, "conductivity_mass_in_electron_masses": {"300 K": [0.45, 0.51, 0.6, 0.72], "600 K": [0.57, 0.58, 0.62, 0.75], "900 K": [0.63, 0.63, 0.66, 0.79]}, "seebeck_mass_in_electron_masses": {"300 K": [0.43, 0.51, 0.8, 1.2], "600 K": [0.7, 0.72, 0.85, 1.3], "900 K": [0.87, 0.88, 0.95, 1.3]}, "highest_power_factor_over_relaxation_time_1e10_W_per_m_K2_s": {"300 K": 5.2, "600 K": 21, "900 K": 40}, "doping_at_that_power_factor_per_cm3": {"300 K": 1e+21, "600 K": 1e+21, "900 K": 1e+21}, "seebeck_coefficient_at_that_power_factor_microvolt_per_K": {"300 K": 37, "600 K": 74, "900 K": 106}, "with_a_coefficient_of_at_least_100_microvolt_per_K": {"highest_power_factor_over_relaxation_time_1e10_W_per_m_K2_s": {"300 K": 4.9, "600 K": 18}, "doping_at_that_power_factor_per_cm3": {"300 K": 1e+20, "600 K": 4e+20}, "seebeck_coefficient_at_that_power_factor_microvolt_per_K": {"300 K": 101, "600 K": 100}}, "gap_of_these_bands_eV": 0.6}, "ground_state": {"method": "r²SCAN+rVV10", "program": "dft", "energy_above_hull_meV_per_atom": 37, "magnetic_order": "none"}, "notes_on_the_results": {"notes": ["The bands are r²SCAN's, corrected by a fit to HSE06's own levels at 35 k-points. Near the edges the fit misses a point that is left out of it by about 3 meV, on average.", "The bands have a gap of 0.60 eV, against a gap of 0.18 eV in r²SCAN with spin–orbit coupling. HSE06 was made self-consistent on a thin k-mesh, which can widen a narrow gap by about 0.05 eV.", "Within 0.3 eV of their top, the valence bands have maxima at Γ (one valley) and at Γ (one valley, 0.11 eV lower).", "The undoped crystal's own electrons and holes change the coefficient by 10 μV/K or more up to 10¹⁹ per cm³ at 900 K, and the second set's often at heavier doping and lower temperature too. Those values hang on the gap, and on giving electrons and holes the same relaxation time.", "The highest power factor is sought among the dopings of 10¹⁷ to 10²¹ per cm³ that give the coefficient the carriers' own sign, and leave the Fermi level within 0.5 eV of the gap. At 300, 600 and 900 K it is still rising at one of those limits. At 300 and 600 K its coefficient is under 100 μV/K in size, so the carriers' own conduction of heat would leave a poor thermoelectric."]}, "run_times": {"this_property": ["r²SCAN single point, 2 runs (8 atoms): 5 s (36 k-points) and 12 s (147 k-points) on 4 vCPUs.", "r²SCAN single point with band energies, 3 runs (8 atoms, 5×5×5 k-mesh): from 13 s (bands at 3 k-points) to 15 s (bands at 61 k-points) on 4 vCPUs, summing to 42 s.", "r²SCAN+SOC single point with band energies, 5 runs (8 atoms, 75 k-points): from 14 s (bands at 9 k-points) to 38 s (bands at 87 k-points) on 16 vCPUs (AMD EPYC), summing to 2.1 min.", "r²SCAN+SOC single point with band energies (8 atoms, 75 k-points, bands at 5 k-points): 40 s on 4 vCPUs (AMD EPYC).", "Gaussian-process model of a hybrid's correction to the bands, 3 runs: 1 to 2 s each on 4 vCPUs (AMD EPYC), summing to 5 s.", "HSE06+SOC single point with band energies, 2 runs (8 atoms, 16 k-points, light settings): 3.9 min (bands at 12 k-points) and 4.8 min (bands at 18 k-points) on 16 vCPUs (AMD EPYC).", "BoltzTraP2, band interpolation and Boltzmann transport (8 atoms, 8 bands, 143 irreducible k-points): 8 s on 4 vCPUs (AMD EPYC).", "BoltzTraP2, band interpolation and search for valleys (8 atoms, 8 bands, 143 irreducible k-points): 9 s on 4 vCPUs (AMD EPYC).", "Together these used 3.0 vCPU-hours."]}}